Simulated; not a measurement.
{"formula": "BaGe2", "space_group": "I4_1/amd", "property": "electron–phonon coupling and superconductivity", "method": {"name": "Harmonic phonons and their coupling to the electrons by linear response in r²SCAN, without spin–orbit coupling, and then the isotropic Eliashberg equations, with an assumed μ* of 0.13, the conventional value (arXiv:cond-mat/9604124), which we take at the phonons' root mean square energy", "program": "dft", "known_error": "In our tests on 39 superconductors it gave 0.3 to 5.5 times the measured transition temperature, and typically 1.3 times, on 20 its λ was typically 1.5 times the value inferred from experiment, and a few metals that hardly superconduct, or don't, got transitions of up to 12 K."}, "notes": ["The mesh of phonons stands for a supercell 13 Å wide. The electrons' smearing of 0.4 eV, with which the phonons were calculated, can hide a weak charge-density wave. For the sums over the Fermi surface, the phonons and their coupling were interpolated onto a much denser mesh.", "Our own script gets the gap at 0 K, which is Δ and not 2Δ, from the isotropic transition by Mitrović's fit, the coherence length from that gap, and the penetration depth from λ and the plasma energy, as means over directions for a crystal without defects.", "The remaining notes are on the crystal's structure and ground state.", "The measured crystal that matches it was made under high pressure, and may be only metastable at normal pressure.", "A real form can lie above another if it is made at high pressure or temperature. DFT can also misrank two forms, as r²SCAN puts rutile above anatase, and hcp Co above bcc."], "caution": "Some of these results are doubtful; see the notes after them.", "structure": {"origin_choice": 2, "cell": {"a": 4.793, "c": 14.722}, "sites": [["Ba", "4a", 0, 0.75, 0.125], ["Ge", "8e", 0, 0.25, 0.292]], "relaxed_in": "r²SCAN", "starting_structure": "a measured one from the Crystallography Open Database"}, "values": {"electron_phonon_coupling_lambda": 0.84, "lambda_by_the_element_that_moves": {"Ba": 0.26, "Ge": 0.58}, "three_lowest_branches_share_of_lambda_percent": 23, "most_strongly_coupled_share_of_the_zone_that_gives_half_of_lambda_percent": 37, "superconducting_temperature_K": 4.9, "superconducting_temperature_at_other_mu_star_K": {"0.10": 6.1, "0.16": 3.8}, "superconducting_temperature_anisotropic_K": 4.9, "superconducting_temperature_by_mcmillans_formula_K": 5.1, "superconducting_temperature_by_allen_and_dynes_formula_K": 5.3, "superconducting_gap_meV": 0.78, "gap_spread_percent": 31, "london_penetration_depth_nm": 98, "coherence_length_nm": 66, "sommerfeld_coefficient_with_phonon_enhancement_mJ_per_K2_per_mol_of_formula_units": 5.1, "states_of_both_spins_at_fermi_level_per_eV_per_atom": 0.39, "plasma_energy_eV": 2.7, "root_mean_square_fermi_speed_1e6_m_per_s": 0.45, "coupling_weighted_logarithmic_mean_phonon_energy_meV": 10, "coupling_weighted_root_mean_square_phonon_energy_meV": 12, "lambda_times_mean_square_phonon_energy_meV2": 130, "phonon_energy_below_which_half_of_lambda_lies_meV": 9.5, "highest_phonon_energy_meV": 28}, "ground_state": {"method": "r²SCAN", "program": "dft", "energy_above_hull_meV_per_atom": 49, "magnetic_order": "none"}, "notes_on_the_results": {"notes": ["The density of states is averaged over much less than 0.1 eV, and a mean over that range differs from it.", "The anisotropic transition temperature is from equations that let the gap vary over the Fermi surface, and follow the density of states away from the Fermi level. At a quarter of that temperature, the middle 90% of the states at the Fermi level have gaps of 0.63 to 0.88 meV, a spread of 31% of their mean.", "With an eighth of the points on the mesh for the Fermi surface, λ comes out within 1%, and the transition within 0.1 K. The density of states on the mesh for the Fermi surface is 5% above the converged one, so λ is probably about as much too high. The figure that is given for the states at the Fermi level is the converged one, and not the mesh's. The phonons' own mesh wasn't refined. The phonons were calculated directly at none of the wavevectors that would double the primitive cell, so an instability there could be missed.", "The remaining notes are on the crystal's structure and ground state.", "The crystal lies 49 meV per atom above another structure of this formula, one from the Materials Project in space group Pnma."]}, "run_times": {"this_property": ["r²SCAN single point, 2 runs (6 atoms): 6 s (75 k-points) and 15 s (512 k-points) on 4 vCPUs (Intel Xeon).", "r²SCAN relaxation (6 atoms, 243 k-points, 2 steps): 10 s on 4 vCPUs (Intel Xeon).", "r²SCAN DFPT electron–phonon coupling with its ground state, Boltzmann resistivity and Eliashberg equations (6 atoms, 243 k-points, 9-point q-mesh, 4,608-point fine k- and q-mesh): 65 min on 16 vCPUs (Intel Xeon).", "Together these used 17 vCPU-hours."]}}